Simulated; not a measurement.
{"fragment": "cyclo[SiSiSi]", "formula": "Si3", "face": "Mo(321)", "about": "Part of a survey of atoms and small clusters of C, B, Si and P, some with N or O, which a precursor or co-reactant might leave in the thermal atomic layer deposition of Mo on itself. The slab was cut from the crystal at rev-vdW-DF2's lattice (a = 3.149 Å), and is 8.2 Å thick, with its lowest 45% of atoms held. It has narrow (110) terraces, between close-packed steps. In rev-vdW-DF2's tests of this slab with Cl, CO and an adatom, a finer k-mesh than the energies' moved an energy of adsorption by up to 0.02 eV (0.9%), a wider cell (where the site was the same) by 0.010 eV (0.5%), and more held layers by 0.007 eV (0.4%), where the percentages are of those energies' mean size.", "method": "Plane-wave PAW DFT. rev-vdW-DF2 made the structures and vibrations, from starts that learned potentials proposed, and r²SCAN+rVV10, optB88-vdW and RPBE are single points on those structures. optB88-vdW is close kin to rev-vdW-DF2, so their agreement shows little, and RPBE has no dispersion, so it binds large fragments too weakly. A star marks what is adsorbed. Each fragment is alone in its cell on a clean face, where a film that grows is crowded and rough. Energies are electronic, with no zero-point energy unless they say so. The slab is Mo66, with its lowest 30 atoms held, in a cell of 1.11 nm² by 25 Å, with a dipole correction. Its k-mesh is 2×2 shifted for structures and 3×3 for energies, which are extrapolated from a Gaussian smearing of 0.2 eV. Each energy had a search for lower electronic states. rev-vdW-DF2's also tested for a magnet, and the other methods have spin only where it found one. Free molecules and solids were relaxed in rev-vdW-DF2 too, in cells and meshes of their own, and each method has one cutoff for them and the slab. Atoms count as bonded within 1.22 times the sum of their covalent radii plus 0.1 Å, and hollows of different stacking aren't told apart. Wavenumbers are with the slab held still, so by the reduced mass the stretch of a bond to one of its atoms is too low, by up to about half where that atom is much the lighter.", "search": "The learned potential PET-MAD relaxed 112 starts, which were made by docking it at random sites. It then tried 64 changes to the lowest. Another learned potential relaxed 144 more starts. DFT relaxed 2 of the proposed structures.", "known_errors": ["Against 9 binding energies of H, O and small molecules on Ru, Rh and Ir, derived from measurements, the mean absolute error was 0.33 eV (29% of the mean size) in rev-vdW-DF2, 0.49 (43%) in r²SCAN+rVV10, 0.33 (29%) in optB88-vdW and 0.29 (25%) in RPBE. In rev-vdW-DF2, all of them were too strong. RPBE's error is mostly that of NH₃ and two alkanes, which it binds too weakly or not at all. In rev-vdW-DF2, 7 differences between them of over 0.2 eV (0.61 on average) were 25% off, and 100% had the right sign. So rev-vdW-DF2 missed our pass mark (0.2 eV and 25%, with differences under 50% off and 85% right in sign). Trends between faces are barely tested. No measured case had a halogen, a precursor or a large ligand, or was on Mo or a compound.", "No measured case had B, Si, P, a bare cluster or a C–C scission, and the error in an energy of formation grows with each atom.", "A random 75 early fragments were searched again, about three times as hard and from another seed. In rev-vdW-DF2 that found a state over 0.1 eV lower (3% of a mean formation energy) in 6 of them, by at most 0.8 eV. The larger ones among them had had about 50 to 65 starts on PET-MAD, where later ones have 112."], "first_starts_that_became_something_else_on_PET-MAD": {"SiSiSi*": 56, "Si2* + Si*": 3}, "formation_energy_eV": {"reaction": "3 SiH4(g) → cyclo[SiSiSi]* + 6 H2(g)", "rev-vdW-DF2": -3.62, "r²SCAN+rVV10": -3.77, "optB88-vdW": -3.14, "RPBE": -2.86, "range": "0.91 eV, 27% of their mean size (0.63 eV without RPBE)", "signs": "agree"}, "formation_energy_per_atom_eV": {"rev-vdW-DF2": -1.21, "r²SCAN+rVV10": -1.26, "optB88-vdW": -1.05, "RPBE": -0.95}, "in_rev-vdW-DF2": {"bonded": "Si to 4 Mo; Si to 5 Mo; Si to 2 Mo", "bonds_to_the_slab_Å": {"Si1–Mo(s)": [2.54, 2.56, 2.58, 2.8], "Si2–Mo(s)": [2.44, 2.67, 2.75, 2.75, 3.03], "Si3–Mo(s)": [2.56, 2.69]}, "own_bonds_Å": {"Si1–Si2": 2.73, "Si1–Si3": 2.64, "Si2–Si3": 2.36}, "bader_charge_e": -0.73, "bader_charges_e": {"Si1": -0.34, "Si2": -0.3, "Si3": -0.1}, "work_function_eV": {"clean": 4.45, "with_it": 4.7}, "d_band_centre_of_the_bonded_atoms_when_clean_eV": -0.2, "largest_move_of_a_slab_atom_Å": 0.12, "wavenumbers_cm-1": "114 116 170 184 218 244 260 281 427", "poses_and_their_eV_above_it_on_the_structures_mesh": [["Si to 4 Mo; Si to 5 Mo; Si to 2 Mo", 0.0], ["Si to 2 Mo; Si to 3 Mo (×2)", 1.66]], "structure_Å": "Si1 0.00 0.00 0.75; Si2 2.18 -1.64 0.76; Si3 0.34 -2.23 2.11; Mo(s) -1.13 0.52 -1.51; Mo(s) 0.86 -1.35 -1.55; Mo(s) 1.86 1.03 -0.64; Mo(s) -1.19 -2.16 0.06; Mo(s) 2.87 -3.21 -1.39; Mo(s) 3.92 -0.77 -0.72; Mo(s) 0.84 -3.95 0.09"}, "doubts": ["Some of these results are doubtful; see the notes after them."], "notes_on_the_results": {"doubts": ["It has Si and Si 2.73 Å apart, well beyond a single bond, so they're neighbours with at most a weak bond, and parting them may be no more than a hop."]}, "run_times": ["a search for a fragment's poses with the learned potential PET-MAD (69 atoms): 415 s on 16 vCPUs (Intel Xeon).", "relaxations with a learned potential, and not DFT (69 atoms): 14 s on one shared H100.", "rev-vdW-DF2 relaxation of a slab, 3 runs (66 to 69 atoms): 29 to 123 s each on 16 vCPUs (AMD EPYC, Intel Xeon).", "rev-vdW-DF2 single point on a slab, with a search for lower electronic states, 3 runs (66 to 69 atoms): 16 to 650 s each on 16 vCPUs (AMD EPYC, Intel Xeon).", "r²SCAN+rVV10 single point on a slab, with a search for lower electronic states, 2 runs (66 to 69 atoms): 117 to 131 s each on 16 vCPUs (AMD EPYC).", "optB88-vdW single point on a slab, with a search for lower electronic states, 2 runs (66 to 69 atoms): 36 to 87 s each on 16 vCPUs (AMD EPYC).", "RPBE single point on a slab, with a search for lower electronic states, 2 runs (66 to 69 atoms): 34 to 46 s each on 16 vCPUs (AMD EPYC, Intel Xeon).", "rev-vdW-DF2 force constants of an adsorbate by finite differences in the DFT code (69 atoms): 643 s on 16 vCPUs (Intel Xeon)."]}